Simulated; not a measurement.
{"property": "capture of carriers at a defect's level", "host": "monoclinic HfO₂", "formula": "HfO2", "space_group": "P2_1/c", "defect": "Ta on a site of Hf next to an interstitial N", "symbol": "Ta_Hf–N_i", "level": "(-1/-2)", "series": ["Capture at the levels of Ta_Hf–N_i in monoclinic HfO₂", "Capture at the (-1/-2) level of Ta_Hf in monoclinic HfO₂, alone and with a neighbouring defect", "Capture at the (-1/-2) level of N_i in monoclinic HfO₂, alone and with a neighbouring defect"], "method": "Every value is calculated by DFT, and not measured, in our plane-wave PAW DFT code. Each is under its method's name: the screened hybrid HSE06; DD-r²SCAN, which is r²SCAN with a share of 1/ε∞ = 0.22 of unscreened exact exchange; the middle-range hybrid HISS; or plain r²SCAN, whose gap is too narrow. The cell has 144 sites, on r²SCAN's lattice, with one mean-value k-point and smooth cutoffs centred on 510 eV (HSE06 and HISS) and 540 eV (DD-r²SCAN and r²SCAN). Each charge's start came from a search of many sites, shapes and spins in r²SCAN and HSE06, on an earlier build. HSE06 relaxed those starts. To find two states that a downhill path joins, one charge's structure is then given the other charge and relaxed. Each method relaxed both states at those spins, and followed each along the line through the minima, with closed shells kept unpolarised. Lower electronic states were searched for at both minima's structures, and not at the other points. The points take a looser SCF tolerance than the default, which moved a test's energy by under 0.2 meV. Where the carrier leaves its orbital on the defect, the difference of the two curves is extended as a straight line. Levels have Kumagai and Oba's correction (Phys. Rev. B 89, 195205), and count from that method's own band edges. The ions beyond the cell are added, as a second vibration that a point charge displaces, to the relaxation energies, Huang–Rhys factors, light, barriers and cross-sections. Cross-sections follow Alkauskas, Yan and Van de Walle (Phys. Rev. B 90, 075202), on each method's anharmonic curves. All take HSE06's electron–phonon coupling with the bands within 26 meV of the edge, uncorrected for the cell's charge, and a point charge's Sommerfeld factor at HSE06's harmonic mean mass. That analysis is by our own code. There is no spin–orbit coupling, dispersion term, vibrational entropy or narrowing of the gap by vibrations.", "lab_check": {"result": "This kind missed most of the marks that were set before it was compared with measurements. Only its levels passed. The figures are HSE06's, mostly for Si, Ge and GaN, and no gate oxide or silicon nitride was checked.", "levels": "Passed in HSE06 and DD-r²SCAN, and missed in the other two. 55 of 57 were found, and missed by 0.13 eV on average (10% of the gap), and by up to 0.67. DD-r²SCAN's missed by 0.13, HISS's by 0.18 and r²SCAN's by 0.28. Differences within a host missed by 0.14 eV, which is 90% of their mean size, though those over 0.2 eV had the right sign in 93% of pairs. The only three in oxides (Ga₂O₃ and ZnO) were all about 0.4 eV too shallow (34 to 71% of their depth). HSE06's gaps of GaN and AlN are 8% too narrow, and the other hybrids' 5 to 16% too wide. Oxides' gaps may be further off.", "relaxation_energies": "Missed. 20 were too large by 0.17 eV on average (53% of the measured mean), as an offset and not a factor, and the other hybrids' were larger still. In GaN about 0.07 eV of that comes from how the measured ones are defined. Changes within a host were good to 28%, and those over 0.1 eV had the right sign in 96% of pairs. Ten phonon energies were 37% too low, largely as they leave out the ions beyond the cell.", "light": "Missed. All 16 energies were too low, by 0.45 eV on average (17%; DD-r²SCAN's missed by 12% and HISS's by 11%) and by up to 1.3 in ZnO, though changes over 0.2 eV within a host all had the right sign. Ten widths in GaN were within 11% on average, but their order was unreliable.", "cross_sections": "Missed badly. 30 of 44 got a value. The 16 that release under three times their relaxation energy were off by a median factor of 10, and by up to 10⁵. The other 14 were off by a median factor of about 6,000, and by up to 10¹⁰ or more, nearly all too low, as were all 7 at attractive centres.", "barriers": "Missed. The cross-sections' own had a value for only 11, which missed by 0.02 eV on average, or as much as their size. Of the 16 classical barriers on the curves, 8 were under 0.1 eV, and the rest were 0.12 to 2.3 eV. So a high barrier or a small cross-section here doesn't show that the real capture is slow."}, "known_error": "A random sample, of 69 levels of 25 defects, was repeated in HSE06 in a cell about twice as large, at one k-point. In gaps over 2 eV the levels moved by 0.3% of the gap on average, the relaxation energies by 1.5% of their mean and the barriers by 5% of theirs. In narrower gaps those were 1.3%, 7% and 27%, the last mostly in a few cases. Cross-sections typically moved under twofold, but at worst by over 10⁵ (in Ge). By the later, fuller set of those repeats, about one in nine distances between the minima, and one in seven Huang–Rhys factors, moved by 10% or more. Searching 26 crossings in all coordinates changed their barriers by about 20% of their mean, and lowered 5 by over 0.1 eV. In a small cell, VASP's HSE06 repeated 172 sums of the two relaxation energies to 0.3% of their mean in the wider gaps, and to 0.5% in the narrower. In one more it ended in another electronic state, and was 55% higher. A barrier that rests on an extended curve is rough. Searching 61 defects again, with three times the random moves, found a lower state at 7 of their 183 stable charges (4%).", "definitions": "Q is the mass-weighted distance along the straight line from the higher charge's minimum (x = 0) to the lower's (x = 1). A charge's relaxation energy is its energy at the other's structure above its own minimum. Its phonon energy is from the cell's curvature along Q about that minimum, and its Huang–Rhys factor counts the phonons in its relaxation. A barrier on the curves is the least classical energy at which the two states meet, with the carrier at its band's edge. Tunnelling or a crossing off the line can make a real activation energy far lower, and a repulsive centre's field adds to it. Marcus's is (released − λ)²/4λ, for the mean relaxation energy λ, where the two are within twofold. A capture is inverted if it releases more than the final charge's relaxation energy. Light's energies are vertical ones, between the level and that band's edge. They're given where they lie in the gap and both charges keep the carrier on the defect, and don't show that it glows. A width is at half height, for a Gaussian. It takes one vibration along the line for all those in the cell, and so is narrower than they would give wherever soft and stiff ones both take part. A cross-section is for direct capture by many phonons alone, into one final structure, and is the coefficient over √(3kT/m), with the density-of-states mass. It leaves out capture through excited or hydrogen-like states, other vibrations, Auger capture and light, so a real one can be far larger. The carrier is taken to be in its band, though many oxides trap holes by themselves. A host's atom between the sites, with an empty site beside it, has sometimes just swung aside by about 1 Å, with its bonds whole. A small v is a vacancy.", "notes_with_values_in_HSE06_unless_they_name_another_method": ["In this host HSE06 traps a hole with no defect, about 0.11 eV from its band's edge. So a defect binds one only by as much as its level is deeper than that.", "Some of these results are doubtful; see the notes after them."], "band_gap_eV": {"HSE06": 5.72, "DD-r²SCAN": 6.58, "HISS": 6.58, "r²SCAN": 4.59}, "level_above_valence_band_eV": {"HSE06": 2.81, "DD-r²SCAN": 3.33, "HISS": 3.46, "r²SCAN": 2.1}, "distance_between_the_minima_u½Å": {"HSE06": 5.65, "DD-r²SCAN": 5.58, "HISS": 5.74, "r²SCAN": 5.51}, "longest_move_of_an_atom_Å": {"HSE06": 0.3, "DD-r²SCAN": 0.29, "HISS": 0.3, "r²SCAN": 0.3}, "part_of_each_relaxation_energy_from_ions_beyond_the_cell_eV": 0.28, "states": [{"charge": -1, "net_spin_μB": 1, "structure_in_HSE06": "One O lies between the sites, with 1 Ta at 2.04 Å, 1 N at 2.08 Å, 2 Hf at 2.24 to 2.31 Å and 7 O at 2.39 to 2.85 Å. One N lies 0.81 Å from a 3-fold site of O, with 1 Ta at 1.98 Å, 6 O at 2.08 to 2.67 Å and 2 Hf at 2.15 to 2.18 Å. One Ta lies on a 7-fold site of Hf, with 1 N at 1.98 Å and 7 O at 1.99 to 2.36 Å.", "relaxation_energy_eV": {"HSE06": 1.8, "DD-r²SCAN": 1.87, "HISS": 1.98, "r²SCAN": 1.6}, "phonon_energy_meV": {"HSE06": 22, "DD-r²SCAN": 22, "HISS": 22, "r²SCAN": 21}, "Huang_Rhys_factor": {"HSE06": 73.0, "DD-r²SCAN": 75.0, "HISS": 79.0, "r²SCAN": 65.0}}, {"charge": -2, "net_spin_μB": 0, "structure_in_HSE06": "One O lies between the sites, with 1 Ta at 2.02 Å, 2 Hf at 2.12 to 2.26 Å, 4 O at 2.35 to 2.57 Å and 1 N at 2.39 Å. One N lies between the sites, with 1 Ta at 1.92 Å, 3 Hf at 2.20 to 2.42 Å and 6 O at 2.39 to 2.75 Å. One Ta lies 0.31 Å from a 7-fold site of Hf, with 1 N at 1.92 Å and 7 O at 1.99 to 2.58 Å. A 3-fold site of O is empty, 1.34 Å from the O, 1.10 Å from the N and 1.77 Å from the Ta.", "relaxation_energy_eV": {"HSE06": 1.71, "DD-r²SCAN": 1.73, "HISS": 1.79, "r²SCAN": 1.58}, "phonon_energy_meV": {"HSE06": 20, "DD-r²SCAN": 21, "HISS": 21, "r²SCAN": 20}, "Huang_Rhys_factor": {"HSE06": 73.0, "DD-r²SCAN": 73.0, "HISS": 76.0, "r²SCAN": 68.0}}], "electron_capture": {"reaction": "Ta_Hf–N_i(-1) + e⁻ → Ta_Hf–N_i(-2)", "centre": "repulsive", "energy_released_eV": {"HSE06": 2.91, "DD-r²SCAN": 3.25, "HISS": 3.12, "r²SCAN": 2.49}, "Marcus's_barrier_eV": {"HSE06": 0.19, "DD-r²SCAN": 0.29, "HISS": 0.2, "r²SCAN": 0.13}, "emitted_light_eV": {"HSE06": 1.2, "DD-r²SCAN": 1.52, "HISS": 1.32, "r²SCAN": 0.91}, "its_width_at_0_K_eV": {"HSE06": 0.52, "DD-r²SCAN": 0.52, "HISS": 0.52, "r²SCAN": 0.5}, "absorbed_light_that_frees_the_carrier_eV": {"HSE06": 4.71, "DD-r²SCAN": 5.12, "HISS": 5.09, "r²SCAN": 4.09}, "doubts_on_the_cross_section": "With the coupling at Ta_Hf–N_i(-1) instead, HSE06 gives 4.9e-24 cm².", "direct_multiphonon_cross_section_at_300_K_cm²": {"HSE06": 1e-19, "DD-r²SCAN": 1.7e-21, "HISS": 3e-20, "r²SCAN": 1.7e-18}, "its_range_among_the_hybrids_in_decades": 1.8, "in_HSE06": {"coupling_eV_per_u½Å": 0.016, "coupling_taken_at": "Ta_Hf–N_i(-2)", "Sommerfeld_factor_at_300_K": 0.009, "coefficient_at_300_K_cm³_per_s": 9.6e-13, "cross_section_cm²": {"150 K": 3e-21, "450 K": 9.3e-19}, "its_activation_energy_near_300_K_eV": 0.14}}, "hole_capture": {"reaction": "Ta_Hf–N_i(-2) + h⁺ → Ta_Hf–N_i(-1)", "centre": "attractive", "energy_released_eV": {"HSE06": 2.81, "DD-r²SCAN": 3.33, "HISS": 3.46, "r²SCAN": 2.1}, "barrier_rests_on_an_extended_curve_in": "HSE06, DD-r²SCAN, HISS and r²SCAN", "barrier_on_the_curves_eV": {"r²SCAN": 0.03}, "Marcus's_barrier_eV": {"HSE06": 0.16, "DD-r²SCAN": 0.32, "HISS": 0.33, "r²SCAN": 0.04}, "emitted_light_eV": {"HSE06": 1.01, "DD-r²SCAN": 1.46, "HISS": 1.48, "r²SCAN": 0.5}, "its_width_at_0_K_eV": {"HSE06": 0.5, "DD-r²SCAN": 0.53, "HISS": 0.54}, "absorbed_light_that_frees_the_carrier_eV": {"HSE06": 4.52, "DD-r²SCAN": 5.06, "HISS": 5.25, "r²SCAN": 3.68}, "doubts_on_the_cross_section": "An attractive centre often captures much faster through its hydrogen-like states. A value over 1.4e-14 cm² passes what s-wave scattering allows at 300 K, so it only shows that the capture is very fast.", "direct_multiphonon_cross_section_at_300_K_cm²": {"HSE06": 2.8e-16, "DD-r²SCAN": 3.9e-18, "HISS": 4.5e-18, "r²SCAN": 2.5e-14}, "its_range_among_the_hybrids_in_decades": 1.9, "in_HSE06": {"coupling_eV_per_u½Å": 0.0046, "coupling_taken_at": "Ta_Hf–N_i(-1)", "Sommerfeld_factor_at_300_K": 30.0, "coefficient_at_300_K_cm³_per_s": 1.9e-09, "cross_section_cm²": {"150 K": 1e-16, "450 K": 6.3e-16}, "its_activation_energy_near_300_K_eV": 0.05}}, "agreement_between_methods": {"the_level_lies": {"in the gap's lower half": "HSE06 and r²SCAN", "in the gap's upper half": "DD-r²SCAN and HISS"}, "the_lower_barrier_on_the_curves_is": {"the hole's": "HSE06, DD-r²SCAN and r²SCAN", "neither, within 0.05 eV or both too high": "HISS"}, "the_electron's_capture_is": {"inverted": "HSE06, DD-r²SCAN, HISS and r²SCAN"}, "the_hole's_capture_is": {"inverted": "HSE06, DD-r²SCAN, HISS and r²SCAN"}, "range_of_λ_among_the_hybrids_as_percent_of_its_mean": 7}, "atoms_in_HSE06": {"orbital_that_takes_the_carrier": "By Löwdin's projections at x = 0.5 and one k-point, which can make like atoms differ, it has 53% on N1 (mostly p), 15% on O1 (mostly p), 6% on Ta1 (mostly d) and 5% on O8 (mostly p), and 1% on the half of the atoms that is furthest from the defect.", "bonds_and_near_distances_that_change_most_Å_from_-1_to_-2": ["Hf4–N1 2.974 → 2.422", "O1–N1 2.08 → 2.39", "Hf4–O11 2.159 → 2.384", "O7–Ta1 2.355 → 2.577", "Hf1–O10 2.318 → 2.451", "Hf1–O1 2.243 → 2.116", "O4–Ta1 2.147 → 2.274"], "columns": "atom | place at x = 0, in Å from the defect's middle | move to x = 1, in Å | moments at x = 0 and 1, in μB | Bader charges likewise", "nearest_atoms": ["O1 | -0.10 -1.03 0.62 | 0.05 -0.02 0.03 | 0.20 0.00 | -1.21 -1.31", "N1 | 0.71 0.11 -0.93 | 0.13 0.19 -0.18 | 0.59 0.00 | -1.23 -1.61", "Ta1 | -0.61 0.92 0.30 | 0.14 -0.05 -0.12 | 0.03 0.00 | 3.00 2.93", "O2 | 0.89 2.19 0.62 | 0.02 0.04 0.01 | 0.01 0.00 | -1.32 -1.32", "O3 | -0.12 0.67 2.31 | 0.04 0.00 -0.05 | 0.00 0.00 | -1.32 -1.32", "O4 | -2.33 -0.02 1.18 | 0.02 -0.01 -0.02 | 0.00 0.00 | -1.39 -1.39", "Hf1 | 1.95 -1.48 -0.17 | -0.08 0.07 0.00 | 0.02 0.00 | 2.74 2.72", "O5 | -1.36 2.38 -1.11 | 0.00 0.03 -0.02 | 0.01 0.00 | -1.39 -1.40", "Hf2 | -0.32 -1.09 -2.43 | 0.02 0.01 -0.01 | 0.01 0.00 | 2.73 2.71", "Hf3 | -1.07 -1.14 2.71 | 0.02 0.03 -0.04 | 0.03 0.00 | 2.77 2.77", "O6 | -1.87 -0.07 -1.39 | 0.05 0.01 0.00 | 0.00 0.00 | -1.39 -1.40", "O7 | -1.82 2.59 1.44 | -0.03 0.04 0.01 | 0.00 0.00 | -1.39 -1.38", "O8 | 0.96 0.26 -3.30 | 0.04 -0.22 -0.21 | 0.06 0.00 | -1.33 -1.33", "O9 | 1.09 -3.26 0.47 | 0.01 0.00 0.00 | 0.00 0.00 | -1.35 -1.35", "Hf4 | 2.58 1.42 -2.83 | -0.21 -0.14 0.13 | 0.02 0.00 | 2.77 2.76", "O10 | 3.67 -2.67 -1.17 | 0.03 -0.02 -0.02 | 0.00 0.00 | -1.41 -1.41", "O11 | 4.15 2.55 -3.79 | -0.03 -0.03 0.03 | 0.00 0.00 | -1.41 -1.41"]}, "curves_in_HSE06": {"columns": "x | Q in u½Å | the cell's energy in eV above its own minimum, of Ta_Hf–N_i(-1) | of Ta_Hf–N_i(-2). Brackets mark a point that the curve leaves out, as one charge's electrons are changing their state there or before it, and a dash one that wasn't obtained.", "points": ["-1.11 | -6.27 | 2.600 | (6.079)", "-0.83 | -4.68 | 1.412 | (4.764)", "-0.56 | -3.15 | 0.615 | 3.478", "-0.29 | -1.62 | 0.156 | 2.365", "0.00 | 0.00 | 0.000 | 1.424", "0.25 | 1.41 | 0.109 | 0.804", "0.50 | 2.83 | 0.417 | 0.363", "0.75 | 4.24 | 0.899 | 0.094", "1.00 | 5.65 | 1.520 | 0.000", "1.31 | 7.40 | (2.152) | 0.164", "1.58 | 8.92 | – | 0.644", "1.82 | 10.28 | – | 1.458", "2.04 | 11.52 | – | 2.671"]}, "host_crystal": {"primitive_cell_Å": ["5.1136 0.0000 -0.0068", "0.0000 5.1816 0.0000", "-0.8647 0.0000 5.2237"], "supercell_matrix": [[-1, 2, -1], [1, 2, 1], [2, -1, -1]], "nearest_image_Å": 12.4, "means_over_directions_in_r²SCAN": {"optical_permittivity": 4.55, "static_permittivity": 17.6, "mean_longitudinal_optical_phonon_meV": 83}, "masses_of_one_band_and_valley_in_HSE06": {"electron": {"density_of_states": 1.6, "harmonic_mean": 1.3}, "hole": {"density_of_states": 3.1, "harmonic_mean": 2.7}}}, "notes_on_the_results": {"notes_with_values_in_HSE06_unless_they_name_another_method": ["Ta_Hf–N_i(-1) is never the lowest charge (a negative U), by at least 0.69 eV: 0 and -2 are equal at 3.50 eV from the valence band's edge.", "The search for starts, in HSE06 or r²SCAN, met a state a little under its own lowest Ta_Hf–N_i(-1), at this charge or another, in which the host had rearranged further or another defect had formed. That state wasn't taken as a start.", "The search for starts, in HSE06 or r²SCAN, met a state well under its own lowest Ta_Hf–N_i(-2), at this charge or another, in which the host had rearranged further or another defect had formed. That state wasn't taken as a start.", "In r²SCAN the carrier changes its orbital on the defect between the minima. The curves keep to one orbital, so barriers beyond that change are less sure."]}, "run_times": ["HSE06 relaxation and search for lower electronic states in our DFT code, 3 runs (145 atoms): 37 to 49 s each on one H100.", "HSE06 in our DFT code: both charges' relaxations, the points of both curves, and the searches for lower electronic states (145 atoms): 251 s on one H100.", "HSE06 relaxation of the perfect supercell, and band edges in the primitive cell, in our DFT code (144 atoms): 19 s on one H200.", "HSE06 electron–phonon couplings with the band edges in our DFT code (145 atoms): 168 s on one H100.", "DD-r²SCAN in our DFT code: both charges' relaxations, the points of both curves, and the searches for lower electronic states (145 atoms): 312 s on one H100.", "DD-r²SCAN relaxation of the perfect supercell, and band edges in the primitive cell, in our DFT code (144 atoms): 17 s on one H200.", "HISS in our DFT code: both charges' relaxations, the points of both curves, and the searches for lower electronic states (145 atoms): 312 s on one H100.", "HISS relaxation of the perfect supercell, and band edges in the primitive cell, in our DFT code (144 atoms): 49 s on one H200.", "r²SCAN in our DFT code: both charges' relaxations, the points of both curves, and the searches for lower electronic states (145 atoms): 1,280 s on 32 vCPUs (AMD EPYC 9755).", "r²SCAN relaxation of the perfect supercell, and band edges in the primitive cell, in our DFT code (144 atoms): 20 s on 32 vCPUs (AMD EPYC)."]}